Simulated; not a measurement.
{"formula": "ThCu2P2", "space_group": "P-3m1", "property": "band gap under pressure", "method": {"name": "r²SCAN, from cells of slightly less and more volume with the shape and atoms relaxed, at 0 K", "program": "dft", "known_error": "In our tests of r²SCAN on nine mostly stiff crystals without moments, the gap's dE/d ln V was on average 1.0 eV from the measured one and its dE/dP 7 meV per GPa, though a soft crystal's error per GPa can be many times that."}, "notes": ["The slopes leave out spin–orbit coupling, which can change them.", "The remaining notes are on the crystal's structure and ground state.", "A real form can lie above another if it is made at high pressure or temperature. DFT can also misrank two forms, as r²SCAN puts rutile above anatase, and hcp Co above bcc."], "caution": "The crystal's structure or ground state is in some doubt; see the notes after the results.", "structure": {"cell": {"a": 4.008, "c": 6.491}, "sites": [["Th", "1a", 0, 0, 0], ["Cu", "2d", "1/3", "2/3", 0.3642], ["P", "2d", "1/3", "2/3", 0.7312]], "relaxed_in": "r²SCAN", "starting_structure": "a measured one from the Crystallography Open Database"}, "values": {"gap_slope_with_pressure_meV_per_GPa": -20.2, "gap_slope_with_log_volume_eV": 2.37, "least_direct_gap_slope_with_log_volume_eV": 2.08, "hydrostatic_bulk_modulus_GPa": 117}, "ground_state": {"method": "r²SCAN", "program": "dft", "energy_above_hull_meV_per_atom": 27, "band_gap_eV": 0.24, "band_gap_with_spin_orbit_eV": 0.21, "magnetic_order": "none"}, "notes_on_the_results": {"notes": ["With 1% less and more volume (steps of 0.01 in ln V), and the shape and atoms relaxed, the pressure changes by +1.20 and −1.14 GPa, which is a bulk modulus of 117 GPa. Each 1% of volume changes a by 0.36% and c by 0.28%.", "The r²SCAN gap changes by −24 meV when squeezed and by +23 meV when stretched, so dE/d ln V is 2.37 eV and dE/dP is −20.2 meV per GPa.", "The least direct gap changes by −21 meV when squeezed and by +21 meV when stretched, so its dE/d ln V is 2.08 eV and its dE/dP is −17.7 meV per GPa.", "The remaining notes are on the crystal's structure and ground state.", "The crystal lies 27 meV per atom above another structure of this formula, one from Alexandria in space group Pnma.", "In r²SCAN, a gap as narrow as this crystal's is often half the real one, or less."]}, "run_times": {"this_property": ["r²SCAN relaxation in a fixed cell, 5 runs (5 atoms, 450 k-points): from 9 s (1 step) to 14 s (4 steps) on 4 vCPUs (AMD EPYC), summing to 56 s.", "r²SCAN single point with band energies, 3 runs (5 atoms, 288 k-points): from 11 s (bands at 174 k-points) to 12 s (bands at 193 k-points) on 4 vCPUs (AMD EPYC), summing to 35 s.", "Together these used 6.1 vCPU-minutes."]}}